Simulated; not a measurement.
{"formula": "ScPd2Sb", "space_group": "I4/mmm", "property": "Bader charges", "method": {"name": "r²SCAN, with Bader's analysis of the density", "program": "our DFT code", "known_error": "In our tests on over 100 crystals, our DFT code's and VASP's mean charges of an element differed by 0.01 e in the median, and by about 0.3 e at most, in perchlorates, where our DFT code's match a calculation with all the electrons."}, "notes": ["A Bader charge is not an oxidation state: in a salt it's usually smaller, and in an alloy it also counts how the atoms share the space.", "Our own script averages the atoms' charges, and gives any maximum of the density on a bond between two like atoms of a non-metal or metalloid to those atoms.", "Electrons between the atoms, as in an electride, count as an atom's unless the density has a maximum there.", "The values leave out spin–orbit coupling."], "values": {"mean_charges_e": {"Sc": 1.6, "Pd": -0.66, "Sb": -0.28}, "mean_basin_volumes_Å3": {"Sc": 10.6, "Pd": 19.1, "Sb": 22.1}}, "structure": {"cell": {"a": 4.313, "c": 7.613}, "sites": [["Sc", "2a", 0, 0, 0], ["Pd", "4d", 0, 0.5, 0.25], ["Sb", "2b", 0, 0, 0.5]], "relaxed_in": "r²SCAN", "starting_structure": "a calculated one from the Alexandria database"}, "ground_state": {"method": "r²SCAN", "program": "our DFT code", "energy_above_hull_meV_per_atom": 91, "magnetic_order": "none"}, "run_times": {"this_property": ["Our DFT code, r²SCAN single point with Bader charges (4 atoms, 3,456 k-points): 39 s on 4 vCPUs (Intel Xeon)."]}}